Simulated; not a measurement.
{"formula": "Pd3PtZn6", "space_group": "P2_1/m", "property": "orbital make-up of the electronic states", "method": {"name": "r²SCAN, with Löwdin's projections of the states", "program": "our DFT code", "known_error": "In our tests on 61 crystals, our DFT code and VASP agreed within 0.05 eV on a centre and 1 point on a share nine times in ten, but another choice of orbitals often changes a share by 10 to 60% of itself, and typically moves a centre by 0.1 eV, or by 0.3 for an early metal's d and 0.7 for a metal's p."}, "notes": ["Our DFT code projects the states on free atoms' orbitals, made orthogonal by Löwdin's method, and our own script averages over energy, so counts and shares are approximate.", "A shell's centre is the mean energy of the middle 80% of its filled states, over all its element's atoms, and its marks are the means around their 10% and 90% points. Its count includes its share of the bonds, so a formally empty shell has one too.", "In our tests against measurement (in arXiv:1505.05245 and arXiv:2007.11150), r²SCAN put the d states of Zn and Cd 1.6 to 3.2 eV too high.", "Energies are from the Fermi level, and states are counted down to −12 eV, or −17 for Zn 3d. A shell may have gaps between its marks, so its centre is a mean and needn't be a level. Weight in a distant band can pull a mark far out, and the centre too.", "Densities of states are of both spins, and are converged to about 5%, except beside narrow peaks and in dips. Those at the Fermi level are averaged over about 0.1 eV, so beside a steep edge they take in its tail.", "These states are calculated without spin–orbit coupling, which would split Pt 5d."], "caution": "Some of these results are doubtful; see the notes after them.", "structure": {"cell": {"a": 7.183, "b": 4.426, "c": 9.506, "beta": 111.41}, "sites": [["Pd", "2e", 0.0828, 0.25, 0.2149], ["Pd", "2e", 0.296, 0.25, 0.0152], ["Pd", "2e", 0.6646, 0.25, 0.6246], ["Pt", "2e", 0.875, 0.25, 0.4199], ["Zn", "2e", 0.0708, 0.25, 0.7157], ["Zn", "2e", 0.2726, 0.25, 0.5136], ["Zn", "2e", 0.4842, 0.25, 0.322], ["Zn", "2e", 0.4996, 0.25, 0.8315], ["Zn", "2e", 0.6943, 0.25, 0.1313], ["Zn", "2e", 0.8917, 0.25, 0.9233]], "relaxed_in": "r²SCAN", "starting_structure": "a calculated one from the Alexandria database"}, "values": {"filled_shells": {"Pd 4d": {"electrons_per_atom": 9.6, "centre_eV": -3.39, "lower_mark_eV": -5.6, "upper_mark_eV": -2.0}, "Pt 5d": {"electrons_per_atom": 9.3, "centre_eV": -3.5, "lower_mark_eV": -6.2, "upper_mark_eV": -1.8}, "Zn 3d": {"electrons_per_atom": 10.0, "centre_eV": -7.64, "lower_mark_eV": -8.2, "upper_mark_eV": -6.9}}, "states_at_the_fermi_level_per_eV_per_atom": 0.29, "mean_states_per_eV_per_atom_in_ranges_from_the_fermi_level": {"−1.5 to 0 eV": 0.3, "−0.3 to 0 eV": 0.28, "0 to 0.3 eV": 0.3, "0 to 1.5 eV": 0.28}, "shares_at_the_fermi_level_percent": {"Pd 4d": 18, "Pt 5d": 8, "Zn 3d": 1, "the rest": 72}, "states_at_the_fermi_level_per_eV_per_atom_of_its_element": {"Pd 4d": 0.17, "Pt 5d": 0.24, "Zn 3d": 0.007}}, "ground_state": {"method": "r²SCAN", "program": "our DFT code", "energy_above_hull_meV_per_atom": 48, "magnetic_order": "none"}, "notes_on_the_results": {"notes": ["Within 1.5 eV of the Fermi level the density of states, per eV and atom and averaged over about 0.1 eV, is highest (0.37) at −1.35 eV. Within 1.5 eV of the Fermi level it is lowest (0.24) at +1.35 eV.", "The rest of the states lies in shells that aren't named, such as most elements' outer s, or in no orbital, as between the atoms. At the Fermi level it is so large that the named shells are a poor description. Most metals' empty p shells aren't projected on, so their neighbours' counts and shares take in part of that weight."]}, "run_times": {"this_property": ["Our DFT code, r²SCAN single point with density of states (20 atoms, 192 k-points, 1,200-point k-mesh for the density of states): 1.7 min on 16 vCPUs (Intel Xeon)."]}}